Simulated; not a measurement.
{"formula": "LaOS", "space_group": "Cmce", "property": "point defect", "of": {"defect": "N on O's site"}, "method": {"name": "r²SCAN supercell at one k-point, searched from several starting structures in PBEsol, relaxed in VASP, given its energies by single points in our DFT code, corrected for its size, and set against HSE06's band edges", "program": "VASP 6.6.1 for the supercells' structures, with our DFT code for their energies, our DFT code for the band edges and the permittivity, and pydefect 0.10.1 for the correction", "known_error": "Twenty-four acceptors' levels were 0.26 eV from measured ones on average, and mostly too deep; formation energies were 0.5 eV off for Schottky and Frenkel pairs, nearly all in halides, and a like calculation of neutral oxygen vacancies was 0.8 eV off. All those tests but the oxygen vacancies' had VASP's energies for the supercells, and not our DFT code's. The cells weren't relaxed again in our DFT code, which would usually change the energies only slightly."}, "notes": ["Charges from +1 to −1 were calculated, in a supercell of 72 atoms whose images lie 11.9 Å apart. There, at one mean-value k-point, away from Γ, VASP relaxed eight defect structures with PBEsol, and then, with r²SCAN, the best at each charge that the defect held. A relaxation stops, often at its first step in the second functional, once it is predicted to gain under 4 meV more in the first or 8 meV in the second, and that gain is counted. One that runs out of steps may have up to 50 meV left. The size correction (after Kumagai and Oba) uses a static permittivity of 12.6 to 16.8 by axis.", "N₂ and O₂ are taken as no richer than at 1000 K and 1 bar, and all else is at 0 K.", "The remaining notes are on the crystal's structure and ground state.", "The gap in r²SCAN is typically 20 to 30% too narrow, by our tests."], "caution": "Some of these results are doubtful; see the notes after them.", "values": {"host_band_gap_eV": 2.5, "stable_charges": [0, -1], "further_charges_may_be_stable": true, "transition_levels": [{"charges": "0/-1", "above_valence_band_eV": null, "below_conduction_band_eV": null}], "formation_energy_with_fermi_level_at_valence_band_top_eV": {"0": null, "-1": 4.1}, "formation_energy_with_fermi_level_in_mid_gap_eV": 2.85, "growth_for_these_energies": {"favours_the_defect": "most", "chemical_potentials_from_elements_at_0_K_eV": {"N": -1.03, "O": -2.35}, "in_equilibrium_with": ["N₂ gas at 1000 K and 1 bar", "solid LaS₂ from the Materials Project", "solid La₂O₂S from the Materials Project"]}}, "structure": {"cell": {"a": 13.271, "b": 5.95, "c": 5.945}, "sites": [["La", "8d", 0.1612, 0, 0], ["O", "8e", 0.25, 0.2442, 0.25], ["S", "8f", 0, 0.1247, 0.625]], "relaxed_in": "r²SCAN", "starting_structure": "a measured one from the Crystallography Open Database"}, "ground_state": {"method": "r²SCAN", "program": "our DFT code", "energy_above_hull_meV_per_atom": 0, "magnetic_order": "none"}, "notes_on_the_results": {"notes": ["Aligned by the mean electrostatic potential, HSE06's valence-band top lies 0.35 eV below r²SCAN's, and its conduction-band bottom 0.30 eV above r²SCAN's, whose gap is 1.85 eV with the supercell's settings. Unless it is said below, a deep level stays put while those edges move, so its depth changes by that edge's shift.", "The formation energies and levels are from single points in our DFT code with r²SCAN, at the same k-point, on the structures that VASP relaxed: the perfect cell's and the defect's at charges of +1 and −1. The elements' energies are our DFT code's too, as the chemical potentials are. The structures, the spins, the orbitals that decide which states count and the band masses are VASP's. So are r²SCAN's own gap and band edges above.", "The level (0/−1) isn't settled: at a charge of 0, the search for a trapped hole found only one that is spread over many atoms, whose depth this method can't give. It isn't known whether the defect can turn positive.", "At a charge of −1, it has 4 La at 2.34 to 2.37 Å, where O had 4 La at 2.39 to 2.43 Å.", "Much of the conduction-band bottom lies on La, whose 4f levels r²SCAN misplaces, so the defect's levels are less sure than usual.", "These numbers aren't settled, and are only for information. With the Fermi level at the valence-band top, the formation energy came out at 4.04 eV or less at a charge of 0. A bound isn't a run's energy, but that of the next charge with a weakly bound carrier added.", "With the Fermi level at the valence-band top, the formation energy is 5.47 eV at a charge of +1. By these runs that charge is never stable, and in a larger cell the defect may not keep it.", "Only the nearest neighbours are listed, so longer bonds may be left out. HSE06 often makes so wide a gap too narrow, by a few tenths of an eV or, in the widest, by over 2 eV, so levels may lie further from one edge or both than is given, and one just inside the true gap may be missed. The edges' error also passes into the formation energies of charged states, and of those with a shallow or localised carrier."]}, "run_times": {"this_property": ["Our DFT code, r²SCAN single point, 4 runs: from 7 s (12 atoms, 36 k-points) to 39 s (72 atoms, 1 k-point, charged cell) on 4 vCPUs, summing to 1.7 min.", "Our DFT code, HSE06 single point with band energies (12 atoms, 36 k-points, bands at 2 k-points): 71 s on 16 vCPUs (AMD EPYC).", "Our DFT code, r²SCAN single point with band energies (12 atoms, 90 k-points, bands at 4 k-points): 12 s on 4 vCPUs (AMD EPYC).", "Our DFT code, r²SCAN DFPT Γ-point phonons, permittivity and Born charges with their ground state (12 atoms, 64 k-points, further k-points of its own for the field's response): 41 s on 16 vCPUs (AMD EPYC).", "pydefect, finite-size charge corrections, 10 runs: 2 s each on 4 vCPUs, summing to 20 s.", "Its runs, timed or not, include those on the perfect crystal, and any on an element, but not those behind its hull of competing phases."]}}